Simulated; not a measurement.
{"formula": "KBrCl6", "space_group": "C2/m", "property": "spin–orbit splittings at the band edges", "method": {"name": "r²SCAN with spin–orbit coupling", "program": "dft", "known_error": "In our tests on 11 semiconductors with no atom heavier than tellurium, r²SCAN's split-off energies were typically 5% under the measured ones (in Carrier and Wei, arXiv:cond-mat/0403409), while its gaps are usually too narrow, and its spin splittings have had only one test against measurement (Sakano et al., arXiv:1205.3005)."}, "notes": ["The bands, and so the gap, were made self-consistent with spin–orbit coupling, with no atom moved.", "The crystal has an inversion, which with time reversal keeps every level twofold, so no band's spins are split.", "Coordinates of k are in the reciprocal axes of the conventional cell.", "The remaining notes are on the crystal's structure and ground state.", "The gap of a halide in r²SCAN+rVV10 is typically 25 to 35% too narrow, by our tests."], "structure": {"cell": {"a": 7.789, "b": 11.472, "c": 5.577, "beta": 106.55}, "sites": [["K", "2a", 0, 0, 0], ["Br", "2d", 0, 0.5, 0.5], ["Cl", "4i", 0.2104, 0, 0.572], ["Cl", "8j", 0.1815, 0.3051, 0.8626]], "relaxed_in": "r²SCAN+rVV10", "starting_structure": "a calculated one from the Alexandria database"}, "values": {"r²SCAN_gap_without_the_coupling_eV": 2.18, "r²SCAN_gap_with_the_coupling_eV": 2.13, "valence_top_at": "near k = (0.51, 0, 0.24)", "conduction_bottom_at": "near k = (0.26, 1, −0.13)", "valence_spin_splitting_meV": 0, "valence_spin_splitting_coefficient_α_eV_Å": 0, "conduction_spin_splitting_meV": 0, "conduction_spin_splitting_coefficient_α_eV_Å": 0}, "ground_state": {"method": "r²SCAN+rVV10", "program": "dft", "energy_above_hull_meV_per_atom": 45, "magnetic_order": "none"}, "notes_on_the_results": {"notes": ["Without the coupling, neither edge is a threefold level that lies clear of the other bands, so no split-off energy is given."]}, "run_times": {"this_property": ["r²SCAN single point, 2 runs (8 atoms): 7 s (45 k-points) and 13 s (160 k-points) on 4 vCPUs (Intel Xeon).", "r²SCAN single point with band energies, 4 runs (8 atoms, 45 k-points): from 8 s (bands at 10 k-points) to 18 s (bands at 98 k-points) on 4 vCPUs (Intel Xeon), summing to 47 s.", "r²SCAN+SOC single point with band energies (8 atoms, 45 k-points, with a search for the band edges over many further k-points): 9 s on 16 vCPUs (Intel Xeon).", "Together these used 6.9 vCPU-minutes."]}}